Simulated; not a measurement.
{"formula": "La6Rh2IrPt", "space_group": "R3", "property": "plasma frequency and Fermi velocity", "method": {"name": "r²SCAN", "program": "The DFT code and BoltzTraP2 26.3.1", "known_error": "In our tests on 28 metals, its plasma frequencies missed the measured ones by 13% in the median and were mostly too high, most of all in the magnets Fe and FeSn, at 1.7 and 2.6 times the measured."}, "notes": ["BoltzTraP2 interpolated the bands from 980 irreducible k-points. The sums over the Fermi surface are at 300 K, without spin–orbit coupling. The plasma frequency is Drude's, unscreened. All electrons are taken to have one mean free path λ, which isn't calculated. Correlations that make electrons heavier are left out."], "values": {"plasma_frequency_eV": 2.35, "rms_fermi_velocity_1e5_m_per_s": 3.0, "resistivity_times_mean_free_path_1e-16_ohm_m2": 28.6, "lowest_plasma_frequency_eV": 2.31, "highest_plasma_frequency_eV": 2.44, "resistivity_times_mean_free_path_along_best_axis_1e-16_ohm_m2": 28.1, "resistivity_times_mean_free_path_along_worst_axis_1e-16_ohm_m2": 28.8}, "structure": {"cell": {"a": 7.23, "c": 20.006}, "sites": [["La", "9b", -0.0003, 0.3382, 0], ["La", "9b", -0.0006, 0.6599, 0.8308], ["Rh", "3a", 0, 0, 0.0786], ["Rh", "3a", 0, 0, 0.5802], ["Ir", "3a", 0, 0, 0.4163], ["Pt", "3a", 0, 0, 0.9164]], "relaxed_in": "r²SCAN", "starting_structure": "a calculated one from the Alexandria database"}, "ground_state": {"method": "r²SCAN", "program": "dft", "energy_above_hull_meV_per_atom": 34, "magnetic_order": "none"}, "notes_on_the_results": {"notes": ["The plasma frequency is 2.31 eV in the ab plane and 2.44 along c, with a root mean square of 2.35. On their own k-mesh, these sums have 0.71 states per eV and atom at the Fermi level.", "The resistivity times λ is 28.8 × 10⁻¹⁶ Ω m² in the ab plane and 28.1 along c, with a harmonic mean of 28.6."]}, "run_times": {"this_property": ["r²SCAN single point with band energies, 7 runs (10 atoms, 196 k-points): from 19 s (bands at 56 k-points) to 94 s (bands at 980 k-points) on 16 vCPUs (AMD EPYC), summing to 6.7 min.", "BoltzTraP2, band interpolation and Boltzmann transport, 4 runs (10 atoms, 7 bands): from 2 s (125 irreducible k-points) to 6 s (980 irreducible k-points) on 4 vCPUs (AMD EPYC), summing to 14 s.", "Together these used 1.8 vCPU-hours."]}}